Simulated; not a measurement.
{"formula": "CrO3", "space_group": "Ama2", "property": "Seebeck coefficient against doping and temperature", "of": {"carriers": "holes"}, "method": {"name": "Boltzmann equation at a constant relaxation time, on r²SCAN's bands with spin–orbit coupling and without rVV10", "program": "The DFT code and BoltzTraP2 26.3.1"}, "notes": ["BoltzTraP2 interpolated the bands from 228 k-points that symmetry leaves distinct, and misses further points near the edges by about 1 meV.", "Each mass is that of one parabolic band with as many holes and the same conductivity or Seebeck coefficient.", "While one sign of carrier conducts, the coefficient depends on how the relaxation time changes with energy, and not on its length. The second set of values has scattering in proportion to the density of states, which in doped crystals missed measurements by more, nearly always falling short, and sometimes had the wrong sign.", "Doping only moves the Fermi level in the static crystal's bands, which is crude at 10²¹ per cm³. Phonon drag and polarons are left out, and whether the crystal can be so doped or so heated isn't calculated.", "The remaining notes are on the crystal's structure and ground state.", "The gap in r²SCAN+rVV10 is typically 20 to 30% too narrow, by our tests."], "caution": "Some of these results are doubtful; see the notes after them.", "values": {"net_doping_per_cm3": [1e+18, 1e+19, 1e+20, 1e+21], "seebeck_coefficient_microvolt_per_K": {"300 K": [740, 541, 343, 150], "600 K": [803, 605, 407, 210], "900 K": [840, 642, 444, 246]}, "seebeck_coefficient_with_scattering_by_density_of_states_microvolt_per_K": {"300 K": [711, 513, 317, 134], "600 K": [780, 582, 384, 188], "900 K": [816, 618, 420, 222]}, "seebeck_coefficient_by_axis_microvolt_per_K": {"a": {"300 K": [708, 510, 313, 132], "600 K": [819, 622, 425, 241], "900 K": [905, 710, 513, 323]}, "b": {"300 K": [738, 540, 342, 148], "600 K": [801, 603, 405, 208], "900 K": [842, 644, 445, 249]}, "c": {"300 K": [741, 542, 345, 152], "600 K": [804, 606, 407, 210], "900 K": [838, 639, 441, 243]}}, "conductivity_over_relaxation_time_1e18_per_ohm_m_s": {"300 K": [0.011, 0.11, 1.1, 11], "600 K": [0.0097, 0.097, 0.97, 9.3], "900 K": [0.0085, 0.085, 0.85, 8.2]}, "conductivity_over_relaxation_time_by_axis_1e18_per_ohm_m_s": {"a": {"300 K": [0.00055, 0.0055, 0.053, 0.43], "600 K": [0.00044, 0.0044, 0.043, 0.41], "900 K": [0.00046, 0.0046, 0.046, 0.47]}, "b": {"300 K": [0.011, 0.11, 1.1, 10], "600 K": [0.0092, 0.092, 0.92, 8.8], "900 K": [0.0081, 0.081, 0.81, 7.8]}, "c": {"300 K": [0.022, 0.22, 2.2, 21], "600 K": [0.019, 0.19, 1.9, 19], "900 K": [0.017, 0.17, 1.7, 16]}}, "fermi_level_below_the_valence_band_top_eV": {"300 K": [-0.16, -0.1, -0.04, 0.03], "600 K": [-0.38, -0.26, -0.14, 0.0], "900 K": [-0.6, -0.43, -0.25, -0.06]}, "conductivity_mass_in_electron_masses": {"300 K": [2.5, 2.5, 2.6, 2.7], "600 K": [2.9, 2.9, 2.9, 3.0], "900 K": [3.3, 3.3, 3.3, 3.4]}, "seebeck_mass_in_electron_masses": {"300 K": [6.7, 6.7, 6.7, 6.1], "600 K": [5.5, 5.5, 5.5, 5.2], "900 K": [4.9, 4.9, 4.9, 4.7]}, "highest_power_factor_over_relaxation_time_1e10_W_per_m_K2_s": {"300 K": 24, "600 K": 41, "900 K": 50}, "doping_at_that_power_factor_per_cm3": {"300 K": 8e+20, "600 K": 1e+21, "900 K": 1e+21}, "seebeck_coefficient_at_that_power_factor_microvolt_per_K": {"300 K": 169, "600 K": 210, "900 K": 246}, "gap_of_these_bands_eV": 2.26}, "structure": {"cell": {"a": 5.684, "b": 8.253, "c": 4.683}, "sites": [["Cr", "4b", 0.25, 0.1033, 0], ["O", "4a", 0, 0, 0.1158], ["O", "4b", 0.25, 0.1192, 0.6679], ["O", "4b", 0.25, 0.2778, 0.1313]], "relaxed_in": "r²SCAN+rVV10", "starting_structure": "a calculated one from the Materials Project"}, "ground_state": {"method": "r²SCAN+rVV10", "program": "dft", "energy_above_hull_meV_per_atom": 43, "magnetic_order": "none"}, "notes_on_the_results": {"notes": ["The bands have a gap of 2.26 eV, against a gap of 2.26 eV without spin–orbit coupling.", "Within 0.3 eV of their top, the valence bands have maxima at the zone-boundary point k = (0.5, 0.5, 0.5) (2 valleys) and at a point near k = (0.5, 0, 0.62) (2 valleys, with one spin, 0.12 eV lower). Here k is in the reciprocal axes of the conventional cell. Valleys with a barrier of under 15 meV between them count as one. Where the coupling parts the spins, a valley that is named for a point may lie beside it.", "The values without an axis are for grains of all orientations side by side. It can conduct under 5% as well along a as it does at best, so the coefficient there is of little use.", "The highest power factor is sought among the dopings of 10¹⁷ to 10²¹ per cm³ that give the coefficient the carriers' own sign, and leave the Fermi level within 0.5 eV of the gap. At 600 and 900 K it is still rising at one of those limits."], "on_the_method": {"known_error": "In our only tests with gaps over 1 eV in r²SCAN, on three oxides and TiCoSb, whose gaps reach 2.2 eV, it fell short of all 14 measured coefficients, typically by a third."}}, "run_times": {"this_property": ["r²SCAN single point, 2 runs (8 atoms): 6 s (90 k-points) and 12 s (384 k-points) on 4 vCPUs (AMD EPYC).", "r²SCAN single point with band energies, 3 runs (8 atoms, 90 k-points): from 8 s (bands at 34 k-points) to 14 s (bands at 103 k-points) on 4 vCPUs (AMD EPYC), summing to 33 s.", "r²SCAN+SOC single point with band energies, 2 runs (8 atoms, 90 k-points): 16 s (bands at 76 k-points) and 26 s (bands at 192 k-points) on 16 vCPUs (AMD EPYC).", "BoltzTraP2, band interpolation and Boltzmann transport (8 atoms, 18 bands, 228 irreducible k-points): 12 s on 4 vCPUs (AMD EPYC).", "BoltzTraP2, band interpolation and search for valleys (8 atoms, 18 bands, 228 irreducible k-points): 3 s on 4 vCPUs (AMD EPYC).", "Together these used 16 vCPU-minutes."]}}